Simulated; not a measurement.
{"series": "V on Ta's site in different crystals", "what_changes": "the host, in order of its band gap", "about": "These values are gathered from the members' own records, and the series may have further members that aren't given here. A pair of members is compared in the methods that have both. The methods disagree on it if two put it in opposite orders, each by more than any stated margin, and it's otherwise too close to tell if one is within that margin. Signs are counted likewise. A percentage is null where the mean size is within the margin. Agreement between methods doesn't show that they're right.", "quantities": [{"quantity": "the donor level, at which it stops being positive, in eV below the conduction-band bottom", "methods_and_checks": ["Each member is one guest atom in a supercell at one k-point, corrected for the cell's size, and usually by a larger cell in r²SCAN, which in narrow gaps has four. With VASP its structures were searched for in PBEsol and relaxed in r²SCAN, with rVV10 where that is named. The hybrids HSE06 and DD-RSH-CAM, in our DFT code, start mainly from those and from each other's, and r²SCAN's levels are set against HSE06's band edges, so the three aren't independent. Spin–orbit coupling is left out. Where an element has several sites, members may be on different ones. A value that isn't settled is left out, and the members' own records have further doubts. On 104 measured levels r²SCAN was 14% of the gap off on average, which passed our mark. It missed on 3d metals on a site and in Ge. On 105 measured levels HSE06 was 13% of the gap off on average, which passed our mark. It missed on 3d metals on a site, on interstitials and in Ge. On 98 measured levels DD-RSH-CAM was 16% of the gap off on average, which passed our mark. It missed on 3d metals on a site, on interstitials, in Ge, on single acceptors, on interstitial hydrogen and on 3d metals. The tests of the method as it's run here weren't blind: the calculation, and our rules for which values count, were refined after results on those cases had been seen, though nothing was fitted to them. In earlier blind tests against measurement, all three passed our mark on hydrogen and missed it on single donors, and r²SCAN passed it on 3d metals and missed it on single acceptors. A level in the gap is never negative, so the tally of signs says nothing here."], "members": [{"member": "Ta3N5 (Cmcm)", "note": "It is (+4/0) in r²SCAN and HSE06. It is (+3/0) in DD-RSH-CAM.", "r²SCAN": 1.64, "HSE06": 1.53, "DD-RSH-CAM": 1.41}, {"member": "Ta2O5 (C2/c)", "note": "It is (+2/0) in each method.", "r²SCAN": 3.8, "HSE06": 3.62, "DD-RSH-CAM": 3.83}, {"member": "LiTaO3 (R3c)", "note": "It is (+2/0) in r²SCAN and HSE06. It isn't settled in DD-RSH-CAM.", "r²SCAN": 4.3, "HSE06": 4.1}], "agreement": {"margin": 0.05, "all methods": {"on_each_member's_sign": {"agree": 3, "disagree": 0}, "on_each_pair's_order": {"agree": 3, "disagree": 0}}, "HSE06 against r²SCAN": {"on_each_member's_sign": {"agree": 3, "disagree": 0}, "on_each_pair's_order": {"agree": 3, "disagree": 0}, "mean_difference": -0.163, "mean_absolute_difference_as_percent_of_the_mean_size": 5.0, "mean_absolute_difference_in_changes_between_members_as_percent_of_their_mean_size": 3.4}, "DD-RSH-CAM against r²SCAN": {"on_each_member's_sign": {"agree": 2, "disagree": 0}, "on_each_pair's_order": {"agree": 1, "disagree": 0}, "mean_difference": -0.1, "mean_absolute_difference_as_percent_of_the_mean_size": 4.8, "mean_absolute_difference_in_changes_between_members_as_percent_of_their_mean_size": 12.0}}}, {"quantity": "the acceptor level, at which it turns negative, in eV above the valence-band top", "methods_and_checks": ["Each member is one guest atom in a supercell at one k-point, corrected for the cell's size, and usually by a larger cell in r²SCAN, which in narrow gaps has four. With VASP its structures were searched for in PBEsol and relaxed in r²SCAN, with rVV10 where that is named. The hybrids HSE06 and DD-RSH-CAM, in our DFT code, start mainly from those and from each other's, and r²SCAN's levels are set against HSE06's band edges, so the three aren't independent. Spin–orbit coupling is left out. Where an element has several sites, members may be on different ones. A value that isn't settled is left out, and the members' own records have further doubts. On 104 measured levels r²SCAN was 14% of the gap off on average, which passed our mark. It missed on 3d metals on a site and in Ge. On 105 measured levels HSE06 was 13% of the gap off on average, which passed our mark. It missed on 3d metals on a site, on interstitials and in Ge. On 98 measured levels DD-RSH-CAM was 16% of the gap off on average, which passed our mark. It missed on 3d metals on a site, on interstitials, in Ge, on single acceptors, on interstitial hydrogen and on 3d metals. The tests of the method as it's run here weren't blind: the calculation, and our rules for which values count, were refined after results on those cases had been seen, though nothing was fitted to them. In earlier blind tests against measurement, all three passed our mark on hydrogen and missed it on single donors, and r²SCAN passed it on 3d metals and missed it on single acceptors. A level in the gap is never negative, so the tally of signs says nothing here."], "members": [{"member": "Ta3N5 (Cmcm)", "r²SCAN": 1.69, "HSE06": 1.41, "DD-RSH-CAM": 1.13}, {"member": "Ta2O5 (C2/c)", "r²SCAN": 2.75, "HSE06": 2.3, "DD-RSH-CAM": 2.26}, {"member": "LiTaO3 (R3c)", "note": "It isn't settled in DD-RSH-CAM.", "r²SCAN": 3.32, "HSE06": 2.93}], "agreement": {"margin": 0.05, "all methods": {"on_each_member's_sign": {"agree": 3, "disagree": 0}, "on_each_pair's_order": {"agree": 3, "disagree": 0}}, "HSE06 against r²SCAN": {"on_each_member's_sign": {"agree": 3, "disagree": 0}, "on_each_pair's_order": {"agree": 3, "disagree": 0}, "mean_difference": -0.373, "mean_absolute_difference_as_percent_of_the_mean_size": 14.4, "mean_absolute_difference_in_changes_between_members_as_percent_of_their_mean_size": 10.4}, "DD-RSH-CAM against r²SCAN": {"on_each_member's_sign": {"agree": 2, "disagree": 0}, "on_each_pair's_order": {"agree": 1, "disagree": 0}, "mean_difference": -0.525, "mean_absolute_difference_as_percent_of_the_mean_size": 23.6, "mean_absolute_difference_in_changes_between_members_as_percent_of_their_mean_size": 6.6}}}, {"quantity": "formation energy from the elements at 0 K, with the Fermi level in mid-gap, in eV", "methods_and_checks": ["The guest comes from its element at 0 K, and any atom that it replaces returns to its own, so no compound limits their chemical potentials. The Fermi level is in the middle of HSE06's gap, and each method has its own lowest charge there. The elements have r²SCAN's structures and magnetic orders in each method, but for weak moments and moves worth under 0.05 eV, and any change that r²SCAN found in a larger supercell is added in each. Unless it's noted otherwise, the r²SCAN and rev-vdW-DF2 values are VASP's, shifted by our DFT code's difference from it on single points in r²SCAN. The HSE06 value comes from the same code and supercells as its levels, with no dispersion forces. The rev-vdW-DF2 value comes from single points in VASP on r²SCAN's structures and spins, at each charge within 0.5 eV of the lowest in r²SCAN. HSE06's and rev-vdW-DF2's formation energies haven't been checked against measurements."], "members": [{"member": "Ta3N5 (Cmcm)", "note": "HSE06's value rests on elemental Ta and V, and a hybrid is poorly suited to a metal with partly filled d bands.", "r²SCAN": 1.66, "HSE06": 1.71, "rev-vdW-DF2": 1.47}, {"member": "Ta2O5 (C2/c)", "note": "The charge in mid-gap is 0 in r²SCAN, −1 in HSE06, 0 in rev-vdW-DF2. HSE06's value rests on elemental Ta and V, and a hybrid is poorly suited to a metal with partly filled d bands.", "r²SCAN": 2.66, "HSE06": 2.65, "rev-vdW-DF2": 2.38}, {"member": "LiTaO3 (R3c)", "note": "HSE06's value rests on elemental Ta and V, and a hybrid is poorly suited to a metal with partly filled d bands.", "r²SCAN": 2.62, "HSE06": 2.69, "rev-vdW-DF2": 2.38}], "agreement": {"margin": 0.1, "all methods": {"on_each_member's_sign": {"agree": 3, "disagree": 0}, "on_each_pair's_order": {"agree": 2, "disagree": 0, "too_close_to_tell": 1}}, "HSE06 against r²SCAN": {"on_each_member's_sign": {"agree": 3, "disagree": 0}, "on_each_pair's_order": {"agree": 2, "disagree": 0, "too_close_to_tell": 1}, "mean_difference": 0.0367, "mean_absolute_difference_as_percent_of_the_mean_size": 1.9, "mean_absolute_difference_in_changes_between_members_as_percent_of_their_mean_size": 8.0}, "rev-vdW-DF2 against r²SCAN": {"on_each_member's_sign": {"agree": 3, "disagree": 0}, "on_each_pair's_order": {"agree": 2, "disagree": 0, "too_close_to_tell": 1}, "mean_difference": -0.237, "mean_absolute_difference_as_percent_of_the_mean_size": 10.2, "mean_absolute_difference_in_changes_between_members_as_percent_of_their_mean_size": 9.0}}}]}